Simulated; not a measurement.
{"formula": "Sc8PtCu2", "space_group": "C2/m", "property": "magnetic moments under pressure", "method": {"name": "r²SCAN, from cells of slightly less and more volume with the shape and atoms relaxed, at 0 K", "program": "our DFT code", "known_error": "In our tests of r²SCAN on three strongly magnetic metals, the net moment's fall with pressure was within 12% of the measured one in two of them, but three times too small in YFe₂, and in 29 crystals whose d ln m/d ln V was 1 or more, another meta-GGA found no magnetic order in half, and typically differed by a factor of two in the rest."}, "notes": ["The values leave out spin–orbit coupling.", "The remaining notes are on the crystal's structure and ground state.", "r²SCAN can give a metal moments that are too large, or that the real one lacks, and can choose the wrong order."], "caution": "The crystal's structure or ground state is in some doubt; see the notes after the results.", "structure": {"cell": {"a": 15.925, "b": 4.735, "c": 6.305, "beta": 108.71}, "sites": [["Sc", "4i", 0.0932, 0, 0.4512], ["Sc", "4i", 0.1705, 0, 0.9766], ["Sc", "4i", 0.3036, 0, 0.6864], ["Sc", "4i", 0.4694, 0, 0.2177], ["Pt", "2a", 0, 0, 0], ["Cu", "4i", 0.3186, 0, 0.2934]], "relaxed_in": "r²SCAN", "starting_structure": "a guess, made by putting other elements into a known structure and scaling its cell"}, "values": {"log_moment_slope_with_log_volume": 0.24, "hydrostatic_bulk_modulus_GPa": 78.3}, "ground_state": {"method": "r²SCAN", "program": "our DFT code", "energy_above_hull_meV_per_atom": 16, "magnetic_order": "antiferromagnetic", "kind_of_order_is_decided_in_this_method": false}, "repeats": [{"of": "a calculation under pressure", "report": ["This is VASP's calculation of the response to pressure, in r²SCAN, after the crystal was relaxed again.", "Under pressure: with 2% less and more volume (steps of 0.02 in ln V), and the shape and atoms relaxed, in the same magnetic order, the pressure changes by +1.63 and −1.48 GPa, which is a bulk modulus of 77.7 GPa.", "The integral of the spin density's size, which is 0.14 μB per atom, changes by −0.60% when squeezed and by +0.44% when stretched, so d ln m/d ln V is 0.26.", "To allow for noise, this repeat takes a kink 1.5 times as large as a first run would. It may leave a strained cell's shape less fully relaxed."], "run_times": {"this_calculation": ["The learned potential PET-OMat, finite-difference Hessian to precondition DFT's relaxation, 4 runs (22 atoms): 9 to 10 s each on 4 vCPUs (AMD EPYC), summing to 38 s."]}}], "notes_on_the_results": {"notes": ["With 2% less and more volume (steps of 0.02 in ln V), and the shape and atoms relaxed, in the same magnetic order, the pressure changes by +1.63 and −1.50 GPa, which is a bulk modulus of 78.3 GPa. Each 1% of volume changes a by 0.36%, b by 0.34% and c by 0.24%, and the angles too.", "The integral of the spin density's size, which is 0.14 μB per atom, changes by −0.58% when squeezed and by +0.40% when stretched, so d ln m/d ln V is 0.24.", "The remaining notes are on the crystal's structure and ground state.", "The magnetic order is undecided, since the lowest states are too close to rank with confidence."]}, "run_times": {"this_property": ["Our DFT code, r²SCAN relaxation in a fixed cell, 7 runs (22 atoms, 216 k-points, spin-polarised): from 73 s (3 steps) to 3.4 min (4 steps) on 16 vCPUs, summing to 15 min."]}}